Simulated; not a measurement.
{"film": "NiSi2", "face": "NiSi₂(111)", "precursor": "Ni(CH2CHCH2)Cp", "co_reactants": ["SiH2Cl2"], "abbreviations": {"CpH": "cyclopentadiene, C5H6", "Cp": "cyclopentadienyl, C5H5"}, "about": "A calculated cycle of thermal atomic layer deposition (ALD), in growth on one face of the film itself, so it says nothing of nucleation on another material. Its values are calculated, and use a measurement only where they say so. The precursor and the process may never have been tried, and volatility wasn't calculated. * marks an adsorbed species, (g) a gas and (s) a solid. Formulas show which atoms are joined, and no multiple bonds.", "caveat": "In rev-vdW-DF2's tests of this slab with Cl, CO and an adatom, a finer k-mesh than the energies' moved an energy of adsorption by up to 0.02 eV (2.5%), a wider cell (where the site was the same) by 0.009 eV (1.1%), and more held layers by 0.01 eV (1.2%), where the percentages are of those energies' mean size.", "series": ["Thermal ALD on NiSi₂(111) with SiH2Cl2, in which the metal's precursor changes", "Thermal ALD on NiSi₂(111) from Ni(CH2CHCH2)Cp, in which the co-reactant changes", "Thermal ALD from Ni(CH2CHCH2)Cp and SiH2Cl2, in which the film or its face changes"], "conditions": "Ni(CH2CHCH2)Cp at 10 Pa for 2 s, then SiH2Cl2 at 100 Pa for 10 s, each followed by 5 s in vacuum.", "method": {"slab": "The slab was cut from the crystal at rev-vdW-DF2's lattice (a = 5.437 Å), and is 10.9 Å thick, with its lowest 50% of atoms held and Si outermost. In rev-vdW-DF2 it had the lowest surface energy of 18 endings of 9 low-index faces that aren't polar, each in its smallest cell, at chemical potentials midway between those of the film's equilibria with its two neighbouring solids.", "dft": "Plane-wave PAW DFT in our DFT code. Each adsorbed fragment and each step was calculated alone on a slab about 11 to 14 Å wide. Learned potentials proposed poses and paths, and rev-vdW-DF2 gave the structures and the adsorbates' harmonic vibrations. r²SCAN+rVV10, optB88-vdW and RPBE are single points on those. optB88-vdW is close kin to rev-vdW-DF2, so their agreement shows little. RPBE has no dispersion, and can leave a molecule unbound on those structures, which acts as a false barrier to its landing, so its kinetics means little for bulky precursors.", "network": "The steps were listed by rule: the loss of each ligand, the scissions of small fragments, chosen transfers of H and of ligands, and the ways to volatile products. A step outside that list may be faster. A metal complex or silane that any of our cycles doses is taken only in the pose in which it lands, even where a step makes it on the face. Some have a form that is lower by 0.2 to about 2 eV, so such a step can be far too slow. A larger ligand breaks down only by the one or two routes that a rough search with the learned potential PET-MAD found easiest, and takes H in one order. That choice matters: for one Ru precursor, adding other cycles' carbon fragments cut the growth 7 to 600 times, and the precursor's own deposition thousands of times.", "rates": "Harmonic transition-state theory, on the adsorbates' own modes less a saddle's lowest, with those under 50 cm⁻¹ raised to that, and ideal gases with their full entropy. There's no tunnelling, and equivalent paths count once. Diffusion and a molecule's landing in its adsorbed state are assumed to have no barrier. An atom joins or leaves a solid, with no barrier, as a bare adatom. On a flat face a lone one usually lies well above the solid, so the last ligand may leave more easily at a real step or island. A metal atom can also do so with one of the face's O, as at a kink, and in a further run with one halogen. Either can give etching, which may or may not be real. Where DFT's layers of a compound film's own elements, or of Al or Zn, gather into islands, atoms also pass straight between those and the solids, which can speed etching as well as growth, though a step's values are a lone adatom's. Other atoms first have to leave theirs.", "simulation": "Our own mean-field rate equations, with 15 sites a nm² and nothing fitted to measurements, ran from the clean face for up to 100 cycles. Residues can go on building up for thousands, so even a growth that isn't marked as still changing may later fall, or stop. By-products never return, one with a metal, Si or B but no C or H leaves no faster than its vapour pressure in that functional allows (where it isn't also a reactant, and the calculated solids and 100 Pa of O2 can make it up; RPBE's is often many powers of ten above the others', and can give false etching), and the face keeps its structure. In a cycle, residues stay on top and block the face, and a solid that their chemical potentials favour is only noted. The precursor was also run by itself, on the steps that all its cycles on this face share, and once more with its metal's carbides, nitrides, oxides and phosphides free to grow and one atomic layer of the film within reach. Any carbon of its own can also become graphite, with no barrier, in a third such run, and in no other. In those three its own O, and its N except on a nitride, are crowded as its other fragments are. No other solid has a surface of its own, so the model can miss the growth of an oxide that ends a real window. The cycles ended sooner only where they repeated exactly, or were very slow to integrate. Any others are marked as still changing if their deposit varied by over 5% plus 0.005 atoms a nm² in the last 30, unless they swing. A swing's mean can depend on the time steps. The metal and each calculated compound of the film's two elements can grow, with no barrier to nucleation or to mixing, though a bare metal atom reaches a compound only through its pure solid, and one atomic layer of the earlier film can react in each cycle, or in the whole of a reactant's run by itself. Many windows rest on that depth. Si or B that nothing takes up stays adsorbed, so its dose limits itself by assumption. Bare foreign adatoms that are under 1e-20 a site name no solid, unless the face also holds islands of them, or bare carbon chains.", "crowding": "A fragment's binding weakens as in DFT's layers of it, or of one with the same two or more atoms other than H, and steeply beyond the densest, which a small cell can make too sharp for a large ligand. Any other, and NH3, is raised by the layer's spreading pressure times its van der Waals footprint, and if it's volatile by at most its binding. Any attraction in DFT's layers is left out, unless single atoms gather into islands. A gas with a calculated vapour pressure counts as volatile above 1e-4 Pa, a sharp switch that can itself start or stop the growth. Only this cycle's own layers lend their curves, so another cycle on this face may crowd the same fragment differently. A molecule that may lie on top of the layer takes almost no room, so one that evaporates slowly can pile up past a layer. A metal complex's saddle is raised as its reactants are, and any other by the mean of its two sides. There are no hydrogen bonds between unlike species, so NH3 and H2O are hindered too much. In 5678 of our rev-vdW-DF2 calculations of a fragment or a saddle in a layer of another, made after this rule was chosen, the mean rise was 0.52 eV, and 0.80 eV by this rule, whose mean error was 0.50 eV (77% of the rises' mean size). 40% of those layers were of O, CO, Cl or F, and 75% on pure metals. A full layer can jam, since a step's products need their whole size in it, which can give a false lack of growth. Growth can be very sensitive to those sizes: making one residue 7% smaller cut one cycle's a hundredfold, and giving fragments that differ only in H their own sizes, in place of one, moved some onsets by over 200 K, in several functionals alike. The model also assumes that H crowds only H, that bare metal atoms crowd only each other, that a co-reactant's own O, N, halogen, Si, B, Al or Zn species crowd only each other (but for O beside a halide or oxide precursor), and that all the rest crowd each other. In DFT's layers those groups do crowd each other. The assumption stands in for a real layer's defects and for reactions on top of it, so the groups' amounts can add up to more than a real face holds. One further run has a single group. Where a layer was calculated in two cells, and its lone fragment binds more strongly in the wider one than in the narrower, that gain is left out, as is any smaller repulsion."}, "checks_against_measurements": ["This model missed our pass mark against published processes (70% of each outcome right, and temperatures within 50 K, better than guessing their median and 75% in order). So did an earlier version, whose cases guided its changes. It ran at its own doses, on flat faces, and is fitted to no case, but wasn't built blind to any. Growth counted, self-limited or not, at any temperature that the paper tried, unless one foreign solid stayed favoured. The figures are rev-vdW-DF2's. Its new cases are too few for a pass. Of 6 processes that grew the metal, it grew it in 3, but all of those are just old cases with one more dose. In 6 that grew an oxide or a nitride, it grew no metal, but nothing else either. For 7 precursors, its temperatures of decomposition were a mean 219 K from the published ones (42% of the absolute temperature; +162 K with its sign), or 120 K (23%; +40 K) if their carbon can become graphite, against 85 K for guessing their median. Many of the published ones are only upper bounds, and one is disputed. On the old cases, which are no test of the changes, it grew the metal in 19 of the 24 that did (RPBE in 4, and rev-vdW-DF2 in 2 if every adsorbate crowds every other), and wrongly in 3 of the 11 that didn't. It was off by 78 K (16%; +58 K) in 18 lowest reported temperatures of growth, against 47 K for guessing, and by 267 K (50%; +255 K) in 8 of decomposition, or 126 K (24%; +37 K) with graphite, against 86 K. Temperatures outside 50 to 650 °C count as those ends, and without graphite 9 of the 15 precursors didn't decompose below 650 °C. Most of the processes that grew the metal burn the ligands of Ru, Rh or Ir, and none confirms the model's growth from a chloride, or of a silicide or an aluminide.", "Against the tabulated enthalpies of 26 whole reactions of 12 precursors (halides, carbonyls and RuO₄), for each molecule of precursor, the mean absolute error was 1.57 eV (47% of the mean size) in rev-vdW-DF2, 1.59 (47%) in r²SCAN+rVV10, 1.94 (57%) in optB88-vdW and 1.76 (52%) in RPBE. Every one was too far uphill in every method, so the methods' spread doesn't show this error. VASP repeated three of them in all but RPBE, and was a further 0.05 to 0.36 eV uphill (2% to 13% of the error). In rev-vdW-DF2, 93 differences between them of over 0.3 eV (5.1 on average) were 15% off, and 95% had the right sign. So rev-vdW-DF2 missed our pass mark (0.5 eV and 15%). For 3 that burn two precursors' ligands, the mean absolute error was 5.53 eV (8.9% of the mean size) in rev-vdW-DF2, 4.46 (7.1%) in r²SCAN+rVV10, 5.67 (9.1%) in optB88-vdW and 4.88 (7.8%) in RPBE. So rev-vdW-DF2 missed our pass mark (the same).", "Against 15 barriers of small molecules on Ru, Rh, Ir and NiAl, derived from measurements (three are those of functionals that match molecular beams, one of them RPBE), the mean absolute error was 0.41 eV (46% of the mean size) in rev-vdW-DF2, 0.50 (55%) in r²SCAN+rVV10, 0.35 (39%) in optB88-vdW and 0.16 (18%) in RPBE. On average rev-vdW-DF2 put the 7 from the gas 0.56 eV (77%) too low, the 5 splittings on the surface 0.29 eV (31%) too low and the 3 recombinations 0.28 eV (22%) too high. In rev-vdW-DF2, 29 differences between them of over 0.2 eV (0.87 on average) were 58% off, and 86% had the right sign. So rev-vdW-DF2 missed our pass mark (0.2 eV and 25%, with differences under 50% off and 85% right in sign). RPBE met it. Trends between faces are barely tested. No measured case had a halogen, a precursor or a large ligand, or was on Mo or a silicide.", "Against 9 binding energies of H, O and small molecules on Ru, Rh and Ir, derived from measurements, the mean absolute error was 0.33 eV (29% of the mean size) in rev-vdW-DF2, 0.49 (43%) in r²SCAN+rVV10, 0.33 (29%) in optB88-vdW and 0.29 (25%) in RPBE. In rev-vdW-DF2, all of them were too strong. RPBE's error is mostly that of NH₃ and two alkanes, which it binds too weakly or not at all. In rev-vdW-DF2, 7 differences between them of over 0.2 eV (0.61 on average) were 25% off, and 100% had the right sign. So rev-vdW-DF2 missed our pass mark (0.2 eV and 25%, with differences under 50% off and 85% right in sign). Trends between faces are barely tested. No measured case had a halogen, a precursor or a large ligand, or was on Mo or a compound."], "this_network": {"fragments": 86, "steps": {"with a saddle": 121, "with no saddle on their lowest proposed path": 4, "with an estimated top": 3, "dropped, since a fragment of theirs falls apart by itself": 1}, "layers": 15}, "how_steps_are_given": "Each functional's list is the reaction energy and the barrier (electronic, in eV), and log10 of the rate constant per second at 200, 300 and 400 °C. All are for the bare face, and count from reactants that lie apart, so crowding changes them. A rate is the constant times each reactant's coverage, and a landing's is for one site at its dose's pressure. The bonds and the prefactor are rev-vdW-DF2's, and the prefactor goes with the electronic barrier at 300 °C. The lists of fastest steps rank only scissions, chosen transfers and desorption, and not additions or most other reverse steps, which may be faster.", "cycle": {"simulation": "rev-vdW-DF2's at 400 °C", "outcome": "self-limited growth, off the film's composition, with solid C favoured", "its last cycle's balance for each Ni atom, to two figures, without traces but with side reactions, which an endless supply of gas can make huge": "0.98 Ni(CH2CHCH2)Cp(g) + 0.99 SiH2Cl2(g) → 0.47 Ni2Si(s) + 0.99 CpH(g) + 0.5 CH3CHCH2(g) + 0.46 CH2CCH2(g) + 0.49 SiCl2(g) + 0.99 HCl(g)", "route": "One closed route along that cycle's net flows, for one unit of Ni2Si. Others run beside it, so its net reaction needn't be the balance.", "net": {"reaction": "2 Ni(CH2CHCH2)Cp(g) + SiH2Cl2(g) → Ni2Si(s) + 2 CpH(g) + 2 CH2CCH2(g) + 2 HCl(g)", "electronic energy, and free energy at 200, 300 and 400 °C with each gas at 1 bar, in eV": {"rev-vdW-DF2": [1.56, -0.8, -1.25, -1.69], "r²SCAN+rVV10": [1.99, -0.37, -0.82, -1.26], "optB88-vdW": [1.69, -0.66, -1.11, -1.55], "RPBE": [1.3, -1.06, -1.51, -1.95]}, "agreement": "The functionals agree on the sign at 300 °C, where they differ by up to 0.69 eV, or 59% of its mean size.", "by_other_methods": {"about": "Enthalpy at 298 K, partly from measurement. The gases and the solid's free atoms are in each method, in Gaussians, with rev-vdW-DF2's vibrations. The atoms condense by their elements' measured enthalpies of sublimation (CRC Handbook, 2000), and a compound forms from its elements in rev-vdW-DF2. It has no spin–orbit coupling, whose lowering of a heavy atom would put deposition further downhill. No rate or simulation uses it. Against the tabulated enthalpies of 12 reductions of gaseous halides and oxides by H₂, the mean absolute error was 0.46 eV (20% of the mean size) in ωB97M-V, 0.55 (23%) in ωB97M(2) and 0.35 (15%) in CCSD(T). So ωB97M-V missed our pass mark (0.5 eV and 15%). On the 26 reactions by which the slabs' methods were checked, the mean absolute error was 0.72 eV (21% of the mean size) in ωB97M-V, 0.85 (25%) in ωB97M(2) and 0.32 (9.4%) in CCSD(T). On the 3 that burn ligands, the mean absolute error was 1.68 eV (2.7% of the mean size) in ωB97M-V, 1.68 (2.7%) in ωB97M(2) and 0.32 (2.1%) in CCSD(T) (on the 1 that gave a value). No scored case had Rh or Ir. The double hybrid ωB97M(2) can break down on Ni and Co complexes: it gives 4.0 eV for Ni(CO)4 → Ni + 4 CO, over twice CCSD(T)'s 1.9. No scored case had Co.", "enthalpy_at_25_°C_eV": {"CCSD(T)": 2.25, "ωB97M-V": 0.19, "ωB97M(2)": 4.26}}}, "doses": [{"dose": "Ni(CH2CHCH2)Cp", "sum": "2 Ni(CH2CHCH2)Cp(g) → 2 Ni* + 2 CpH(g) + 2 CH2CCH2(g)", "steps": [{"step": "Ni(CH2CHCH2)Cp(g) → Ni(CH2CHCH2)(Cp)*", "times": "2", "rev-vdW-DF2": [-1.72, 0.0, 3.8, 3.8, 3.7], "r²SCAN+rVV10": [-1.94, 0.0, 3.8, 3.8, 3.7], "optB88-vdW": [-1.84, 0.0, 3.8, 3.8, 3.7], "RPBE": [-0.45, 0.0, 2.7, 2.0, 1.6]}, {"step": "Ni(CH2CHCH2)(Cp)* → Ni(Cp)* + CH2CHCH2*", "times": "2", "note": "Its top is the highest of several saddles.", "rev-vdW-DF2": [-1.27, 0.31, 10.8, 11.3, 11.7], "r²SCAN+rVV10": [-1.28, 0.43, 9.5, 10.3, 10.8], "optB88-vdW": [-1.19, 0.25, 11.4, 11.8, 12.2], "RPBE": [-1.08, 0.27, 11.2, 11.7, 12.1], "bonds_at_the_saddle": "Ni–C 2.82 Å", "log10_prefactor": 14.0}, {"step": "Ni(Cp)* → Ni* + (Cp)*", "times": "2", "rev-vdW-DF2": [0.28, 0.51, 7.8, 8.8, 9.4], "r²SCAN+rVV10": [0.31, 0.62, 6.7, 7.8, 8.6], "optB88-vdW": [0.23, 0.49, 8.0, 8.9, 9.5], "RPBE": [0.17, 0.51, 7.9, 8.8, 9.4], "bonds_at_the_saddle": "Ni–C 2.39 Å", "log10_prefactor": 13.2}, {"step": "CH2CHCH2* → CH2CCH2* + H*", "times": "2", "rev-vdW-DF2": [0.18, 1.29, 1.3, 3.5, 5.0], "r²SCAN+rVV10": [0.05, 1.21, 2.2, 4.2, 5.6], "optB88-vdW": [0.23, 1.4, 0.1, 2.5, 4.2], "RPBE": [0.29, 1.42, 0.0, 2.4, 4.1], "bonds_at_the_saddle": "C–H 1.73 Å", "log10_prefactor": 14.8}, {"step": "(Cp)* + H* → CpH*", "times": "2", "rev-vdW-DF2": [-0.36, 0.89, 3.7, 5.2, 6.3], "r²SCAN+rVV10": [-0.34, 0.99, 2.6, 4.3, 5.6], "optB88-vdW": [-0.31, 0.96, 2.9, 4.6, 5.8], "RPBE": [-0.25, 0.92, 3.3, 4.9, 6.1], "bonds_at_the_saddle": "C–H 1.33 Å", "log10_prefactor": 13.0}, {"step": "CpH* → CpH(g)", "times": "2", "rev-vdW-DF2": [1.46, 1.46, 3.5, 6.1, 7.8], "r²SCAN+rVV10": [1.65, 1.65, 1.5, 4.4, 6.4], "optB88-vdW": [1.48, 1.48, 3.3, 5.9, 7.7], "RPBE": [0.45, 0.45, 13.0, 13.1, 13.1], "log10_prefactor": 18.9}, {"step": "CH2CCH2* → CH2CCH2(g)", "times": "2", "rev-vdW-DF2": [2.04, 2.04, -2.7, 0.9, 3.5], "r²SCAN+rVV10": [2.32, 2.32, -5.7, -1.5, 1.4], "optB88-vdW": [1.99, 1.99, -2.1, 1.4, 3.9], "RPBE": [1.17, 1.17, 6.5, 8.6, 10.0], "log10_prefactor": 18.9}]}, {"dose": "SiH2Cl2", "sum": "2 Ni* + SiH2Cl2(g) → Ni2Si(s) + 2 HCl(g)", "steps": [{"step": "SiH2Cl2(g) → SiH2Cl2*", "rev-vdW-DF2": [-0.36, 0.0, 4.9, 4.9, 4.8], "r²SCAN+rVV10": [-0.37, 0.0, 4.9, 4.9, 4.8], "optB88-vdW": [-0.45, 0.0, 4.9, 4.9, 4.8], "RPBE": [0.19, 0.19, -0.4, 0.2, 0.7]}, {"step": "SiH2Cl2* → SiHCl2* + H*", "rev-vdW-DF2": [-0.76, 0.5, 7.4, 8.2, 8.8], "r²SCAN+rVV10": [-0.96, 0.56, 6.8, 7.7, 8.4], "optB88-vdW": [-0.75, 0.54, 7.0, 7.8, 8.4], "RPBE": [-0.63, 0.59, 6.5, 7.5, 8.1], "bonds_at_the_saddle": "Si–H 1.65 Å", "log10_prefactor": 12.6}, {"step": "SiHCl2* → SiHCl* + Cl*", "rev-vdW-DF2": [-0.04, 0.71, 4.9, 6.2, 7.1], "r²SCAN+rVV10": [0.0, 0.84, 3.5, 5.0, 6.1], "optB88-vdW": [-0.02, 0.79, 4.0, 5.5, 6.5], "RPBE": [-0.05, 0.85, 3.4, 5.0, 6.1], "bonds_at_the_saddle": "Cl–Si 2.28 Å", "log10_prefactor": 12.4}, {"step": "SiHCl* → SiCl* + H*", "rev-vdW-DF2": [0.02, 0.39, 9.6, 10.2, 10.6], "r²SCAN+rVV10": [-0.05, 0.36, 9.9, 10.5, 10.9], "optB88-vdW": [0.03, 0.46, 8.8, 9.5, 10.1], "RPBE": [0.03, 0.38, 9.6, 10.2, 10.7], "bonds_at_the_saddle": "Si–H 1.93 Å", "log10_prefactor": 13.6}, {"step": "SiCl* → Cl* + Si*", "rev-vdW-DF2": [-0.56, 0.34, 9.0, 9.7, 10.1], "r²SCAN+rVV10": [-0.58, 0.38, 8.5, 9.2, 9.7], "optB88-vdW": [-0.59, 0.35, 8.9, 9.5, 10.0], "RPBE": [-0.55, 0.43, 8.1, 8.9, 9.4], "bonds_at_the_saddle": "Si–Cl 3.57 Å", "log10_prefactor": 12.6}, {"step": "Cl* + H* → HCl*", "times": "2", "rev-vdW-DF2": [1.38, 1.63, -3.2, -0.4, 1.7], "r²SCAN+rVV10": [1.62, 1.89, -6.0, -2.6, -0.3], "optB88-vdW": [1.44, 1.69, -3.9, -0.9, 1.2], "RPBE": [1.24, 1.66, -3.6, -0.6, 1.4], "bonds_at_the_saddle": "Cl–H 1.53 Å", "log10_prefactor": 14.0}, {"step": "HCl* → HCl(g)", "times": "2", "rev-vdW-DF2": [0.2, 0.2, 12.0, 12.2, 12.3], "r²SCAN+rVV10": [0.2, 0.2, 12.0, 12.2, 12.3], "optB88-vdW": [0.23, 0.23, 11.7, 11.9, 12.1], "RPBE": [-0.01, 0.0, 13.0, 13.1, 13.1], "log10_prefactor": 13.9}, {"step": "Ni* → Ni(s)", "times": "2", "reaction_energy_eV": {"rev-vdW-DF2": 0.28, "r²SCAN+rVV10": 0.28, "optB88-vdW": 0.23, "RPBE": 0.4}}, {"step": "1/2 Ni(s) + Si* → 1/2 NiSi2(s)", "times": "4", "reaction_energy_eV": {"rev-vdW-DF2": -0.59, "r²SCAN+rVV10": -0.73, "optB88-vdW": -0.47, "RPBE": -0.49}}, {"step": "2/3 NiSi2(s) → 1/3 Ni2Si(s) + Si*", "times": "3", "reaction_energy_eV": {"rev-vdW-DF2": 0.22, "r²SCAN+rVV10": 0.38, "optB88-vdW": 0.13, "RPBE": 0.14}}]}]}, "competing_reactions": {"fastest_steps_of_each_reactant_and_ligand": {"Ni(CH2CHCH2)(Cp)*": [{"step": "Ni(CH2CHCH2)(Cp)* → Ni(Cp)* + CH2CHCH2*", "values": "as above"}, {"step": "Ni(CH2CHCH2)(Cp)* → Ni(CH2CHCH2)* + (Cp)*", "note": "Its top is the highest of several saddles.", "rev-vdW-DF2": [-1.26, 0.43, 8.6, 9.4, 10.0], "r²SCAN+rVV10": [-1.28, 0.59, 7.0, 8.1, 8.8], "optB88-vdW": [-1.2, 0.4, 9.0, 9.7, 10.2], "RPBE": [-1.2, 0.46, 8.3, 9.2, 9.8], "bonds_at_the_saddle": "Ni–C 2.10 Å", "log10_prefactor": 13.2}, {"step": "Ni(CH2CHCH2)(Cp)* → Ni(cyclo[CCHCHCHCH])(CH2CHCH2)* + H*", "note": "Its top is the highest of several saddles.", "rev-vdW-DF2": [-0.63, 0.99, 5.2, 6.7, 7.8], "r²SCAN+rVV10": [-0.89, 1.1, 3.9, 5.7, 6.9], "optB88-vdW": [-0.61, 1.02, 4.8, 6.4, 7.5], "RPBE": [-0.27, 1.18, 3.1, 5.0, 6.3], "bonds_at_the_saddle": "C–H 1.65 Å", "log10_prefactor": 15.4}, {"step": "Ni(CH2CHCH2)(Cp)* → Ni(CH2CHCH2)Cp(g)", "rev-vdW-DF2": [1.72, 1.72, 0.6, 3.6, 5.7], "r²SCAN+rVV10": [1.94, 1.94, -1.7, 1.7, 4.1], "optB88-vdW": [1.84, 1.84, -0.7, 2.6, 4.8], "RPBE": [0.45, 0.45, 13.0, 13.1, 13.1], "log10_prefactor": 18.7}], "SiH2Cl2*": [{"step": "SiH2Cl2* → SiH2Cl2(g)", "rev-vdW-DF2": [0.36, 0.36, 12.5, 12.9, 13.1], "r²SCAN+rVV10": [0.37, 0.37, 12.3, 12.8, 13.1], "optB88-vdW": [0.45, 0.45, 11.5, 12.1, 12.5], "RPBE": [-0.19, 0.0, 13.0, 13.1, 13.1], "log10_prefactor": 16.1}, {"step": "SiH2Cl2* → SiHCl2* + H*", "values": "as above"}, {"step": "SiH2Cl2* → SiH2Cl* + Cl*", "rev-vdW-DF2": [-0.87, 0.58, 6.2, 7.2, 8.0], "r²SCAN+rVV10": [-1.01, 0.68, 5.2, 6.4, 7.2], "optB88-vdW": [-0.86, 0.6, 6.0, 7.1, 7.8], "RPBE": [-0.74, 0.85, 3.4, 4.9, 6.0], "bonds_at_the_saddle": "Cl–Si 2.25 Å", "log10_prefactor": 12.3}], "CH2CHCH2*": [{"step": "CH2CHCH2* → CH2CCH2* + H*", "values": "as above"}, {"step": "CH2CHCH2* → CH2CHCH* + H*", "rev-vdW-DF2": [0.25, 1.54, -0.6, 2.0, 3.8], "r²SCAN+rVV10": [0.1, 1.57, -0.9, 1.8, 3.6], "optB88-vdW": [0.21, 1.61, -1.3, 1.4, 3.4], "RPBE": [0.17, 1.52, -0.4, 2.2, 4.0], "bonds_at_the_saddle": "C–H 1.41 Å", "log10_prefactor": 15.5}, {"step": "CH2CHCH2* → CH2CH* + CH2*", "rev-vdW-DF2": [0.81, 1.84, -5.0, -1.7, 0.7], "r²SCAN+rVV10": [0.8, 1.83, -4.9, -1.6, 0.8], "optB88-vdW": [0.77, 1.86, -5.1, -1.8, 0.6], "RPBE": [0.71, 1.95, -6.0, -2.5, 0.0], "bonds_at_the_saddle": "C–C 2.54 Å", "log10_prefactor": 14.6}], "(Cp)*": [{"step": "(Cp)* → cyclo[CCHCHCHCH]* + H*", "rev-vdW-DF2": [0.08, 1.33, -0.6, 1.6, 3.2], "r²SCAN+rVV10": [-0.07, 1.25, 0.2, 2.3, 3.7], "optB88-vdW": [0.13, 1.44, -1.8, 0.6, 2.3], "RPBE": [0.25, 1.5, -2.4, 0.1, 1.9], "bonds_at_the_saddle": "C–H 1.75 Å", "log10_prefactor": 13.3}, {"step": "(Cp)* → CHCHCHCHCH*", "rev-vdW-DF2": [0.44, 1.66, -4.8, -1.9, 0.2], "r²SCAN+rVV10": [0.29, 1.63, -4.4, -1.5, 0.5], "optB88-vdW": [0.39, 1.69, -5.1, -2.1, 0.0], "RPBE": [0.52, 1.88, -7.1, -3.8, -1.4], "bonds_at_the_saddle": "C–C 2.45 Å", "log10_prefactor": 12.8}]}, "the_precursor_alone": {"about": "One dose and purge of the precursor on the clean face at 400 °C, in rev-vdW-DF2's simulation.", "gases_given_off_less_taken_up_per_nm2": {"Ni(CH2CHCH2)Cp(g)": -6.8, "CH3CHCH2(g)": 4.4, "CH2CCH2(g)": 2.3, "CpH(g)": 2.1}, "left_on_each_nm2": {"cyclo[CCHCHCHCH]*": 3.8, "cyclo[CH(Si)CHCHCHCH]*": 0.92, "CHCHCH*": 0.14}, "one_of_its_routes": "1/3 NiSi2(s) + Ni(CH2CHCH2)Cp(g) → 2/3 Ni2Si(s) + cyclo[CCHCHCHCH]* + CH3CHCH2(g)", "steps": [{"step": "Ni(CH2CHCH2)Cp(g) → Ni(CH2CHCH2)(Cp)*", "values": "as above"}, {"step": "Ni(CH2CHCH2)(Cp)* → Ni(Cp)* + CH2CHCH2*", "values": "as above"}, {"step": "Ni(Cp)* → Ni* + (Cp)*", "values": "as above"}, {"step": "(Cp)* → cyclo[CCHCHCHCH]* + H*", "values": "as above"}, {"step": "CH2CHCH2* + H* → CH3CHCH2*", "rev-vdW-DF2": [-0.15, 0.72, 6.9, 8.2, 9.1], "r²SCAN+rVV10": [-0.06, 0.79, 6.1, 7.6, 8.6], "optB88-vdW": [-0.13, 0.76, 6.4, 7.8, 8.8], "RPBE": [-0.24, 0.59, 8.2, 9.3, 10.0], "bonds_at_the_saddle": "C–H 1.38 Å", "log10_prefactor": 14.5}, {"step": "CH3CHCH2* → CH3CHCH2(g)", "rev-vdW-DF2": [1.07, 1.07, 7.2, 9.0, 10.3], "r²SCAN+rVV10": [1.23, 1.23, 5.4, 7.6, 9.1], "optB88-vdW": [1.1, 1.1, 6.8, 8.7, 10.1], "RPBE": [0.33, 0.33, 13.0, 13.1, 13.1], "log10_prefactor": 18.4}, {"step": "Ni* → Ni(s)", "values": "as above"}, {"step": "2/3 NiSi2(s) → 1/3 Ni2Si(s) + Si*", "times": "2", "values": "as above"}, {"step": "1/2 Ni(s) + Si* → 1/2 NiSi2(s)", "times": "2", "values": "as above"}]}, "by_thermodynamics": {"about": "Each reactant's most favourable overall reaction by itself or with the film, whatever its rate, among the calculated solids and this network's gases, by rev-vdW-DF2's free energy at 300 °C.", "Ni(CH2CHCH2)Cp": {"reaction": "9 NiSi2(s) + Ni(CH2CHCH2)Cp(g) → 10 NiSi(s) + 8 SiC(s) + 5 H2(g)", "electronic energy, and free energy at 200, 300 and 400 °C with each gas at 1 bar, in eV": {"rev-vdW-DF2": [-7.08, -9.55, -9.84, -10.15], "r²SCAN+rVV10": [-6.74, -9.21, -9.51, -9.82], "optB88-vdW": [-7.92, -10.39, -10.69, -10.99], "RPBE": [-3.96, -6.43, -6.72, -7.03]}, "agreement": "The functionals agree on the sign at 300 °C, where they differ by up to 3.97 eV, or 43% of its mean size."}, "SiH2Cl2": {"reaction": "SiH2Cl2(g) → 1/2 Si(s) + 1/2 SiCl4(g) + H2(g)", "electronic energy, and free energy at 200, 300 and 400 °C with each gas at 1 bar, in eV": {"rev-vdW-DF2": [-0.11, -0.29, -0.31, -0.35], "r²SCAN+rVV10": [-0.09, -0.27, -0.3, -0.33], "optB88-vdW": [-0.08, -0.26, -0.29, -0.32], "RPBE": [0.05, -0.13, -0.16, -0.19]}, "agreement": "The functionals agree on the sign at 300 °C, where they differ by up to 0.15 eV, or 57% of its mean size."}}, "decomposition_in_the_gas": {"method": "Single points in Gaussian bases in our DFT code, on PBE0-D3(BJ) structures, for the single steps that a search with the learned potential OrbMol-v2 found likeliest. Saddles have transition-state theory's rates, and bonds that break without one a ceiling, from rejoining at every collision. The rates are for 10 Pa of the vapour in 100 Pa of N2, and are forward ones alone, so less is lost where the products rejoin. Surfaces, chains and routes of several steps aren't counted, and can be far faster. Against 5 measured rates of silanes' and aluminium alkyls' eliminations at high pressure, the rates were off by a mean factor of 18.1 in ωB97M-V, 19.8 in PBE0-D3(BJ) and 86.0 in r²SCAN-D4. As free-energy barriers, in ωB97M-V, 8 differences between them of over 0.2 eV (0.68 on average) were 29% off, and 100% had the right sign. So ωB97M-V missed our pass mark (tenfold, with differences under 50% off and 85% right in sign). No transition metal's rate was checked, nor the slowing at low pressure. These rates aren't in the simulation.", "Ni(CH2CHCH2)Cp": {"fastest_at_400_°C": "Ni(CH2CHCH2)Cp → NiHCp + CH2CCH2", "doubts": ["Some of these results are doubtful; see the notes after them."], "log10 of a ceiling on the calculated channels' forward rate per second at 200, 300 and 400 °C": {"ωB97M-V": [-7.3, -2.6, 0.7], "PBE0-D3(BJ)": [-8.6, -3.6, -0.2], "r²SCAN-D4": [-12.4, -6.8, -2.9], "ωB97M(2)": [-23.1, -15.6, -10.4], "CCSD(T)": [-15.0, -8.9, -4.7]}, "notes_on_the_results": {"doubts": ["The fastest channel, Ni(CH2CHCH2)Cp → NiHCp + CH2CCH2, needs a change of spin, so its real rate may be lower by many powers of ten.", "ωB97M-V's energy of Ni(CH2CHCH2)Cp → NiHCp + CH2CCH2 is 70 kJ/mol below CCSD(T)'s 337 (both electronic), so the main value is unsure.", "The energy of Ni(CH2CHCH2)Cp → NiHCp + CH2CCH2 by ωB97M(2) lies 97 kJ/mol outside the other functionals' 267 to 313 (all electronic). Either side may be wrong."]}}, "SiH2Cl2": {"fastest_at_400_°C": "SiH2Cl2 → SiHCl + HCl", "log10 of the calculated channels' forward rate per second at 200, 300 and 400 °C": {"ωB97M-V": [-18.9, -13.3, -9.4], "PBE0-D3(BJ)": [-17.4, -12.1, -8.4], "r²SCAN-D4": [-18.2, -12.7, -8.9], "ωB97M(2)": [-19.7, -14.0, -10.0], "CCSD(T)": [-19.3, -13.6, -9.7]}}}}, "simulated_growth": {"about": "Simulated every 25 °C. Growth is the metal's atoms a nm² in the last cycle, and counts from 0.15. It's unlimited, as in chemical vapour deposition, if it's over 30 or if a dose of the precursor by itself still deposits over a quarter as much after 200 to 1,900 s of it, on the shared steps, which lack any traps or routes that this cycle's add. That deposit may then still be changing, by tenfold or more. What one reactant deposits otherwise is named at about that share, and etching is a net loss of the metal. Such rates assume an endless supply of gas. Self-limited growth needn't be saturated, since the cycle may clear the residues that stop a reactant by itself. A window is where growth is self-limited, the metal's share of the deposit is within 9 at.% of the film's, the precursor doesn't go on depositing with its residues, and no foreign solid is named. One is named only if it's favoured at the end of every dose (in unlimited growth, of the precursor's), among the elements and the incomplete set of compounds, nearly all binary, that were calculated. The face also has to hold over one atom a nm² of each of its foreign elements, even if only in whole ligands, so a solid may be favoured within a window too. Of several, the one that gains most for each of its atoms is named, though another may be more stable. All four functionals put every checked deposition from a halide, a carbonyl or RuO4 too far uphill, by about half of its enthalpy's mean size, so a lack of growth, or etching, may be false even where they agree.", "doubt": "Any metal from the precursor by itself grows at this compound face's rates, though it would soon cover the face, so such growth may be false. The precursor's carbon has no sink in the model's main runs, so any that stays shuts the face, and limits the growth by assumption. A lack of deposition by the precursor alone, or a window's upper end, is therefore no sign that it's stable. In the other limit, if its carbon can also become graphite with no barrier, which may be too easy, the precursor alone first goes on depositing at 550 °C in rev-vdW-DF2. Only bare C atoms and chains become graphite, so any other fragments can jam the face, and delay that by over 100 K. Near or below the simulated amounts of Cl*, DFT's layers rebuild the face or react, so their saturation is unsure, and a real face may go on reacting.", "rev-vdW-DF2": {"outcomes": {"50 to 150 °C": "no growth of NiSi2", "175 to 375 °C": "no growth of NiSi2, with solid C favoured", "400 to 425 °C": "self-limited growth, off the film's composition, with solid C favoured", "450 °C": "self-limited growth, with solid SiC favoured", "475 to 600 °C": "self-limited growth, with solid C favoured", "625 °C": "self-limited growth, with solid C favoured; a dose converts or removes nearly all of the main solid within reach, so the amounts may depend on that assumed depth", "650 °C": "self-limited growth; a dose converts or removes nearly all of the main solid within reach, so the amounts may depend on that assumed depth"}, "°C": [100, 150, 200, 250, 300, 350, 400], "Ni in a cycle": [0, 0, 0, 0.026, 0, 0.028, 0.26], "Si in a cycle": [0, 0, 0, 0, 0, 0.014, 0.13], "Ni from the precursor alone, with no sink for its carbon": [0, 0.019, 0, 0, 0, 0, 0], "Ni from the precursor alone, if its residues can form solids, and its carbon graphite, with no barrier": [0, 0.019, 0, 0, 0, 0, 0], "still_changing_in_the_last_cycle": "75, 125, 250 and 425 to 475 °C", "earlier_cycles_that_did_grow_where_the_last_doesn't,_if_ten_or_more": {"150 °C": 11, "275 °C": 19, "300 °C": 13}, "C left in broken ligands by its first dose": [9.6, 5.9, 20, 34, 30, 26, 24], "at_375_°C_where_the_cycles_give_no_growth": {"left_on_each_nm2": {"Cl*": 7.8, "cyclo[CCHCHCHCH]*": 2.6, "Ni*": 1.6, "Ni(cyclo[CCHCHCHCH])*": 0.88}, "most_limiting_step": "Cl* + H* → HCl*, in the dose and purge of SiH2Cl2. Its barrier on the bare face is 1.63 eV. Made ten times faster both ways, it raises the growth a few cycles later from 0.081 to 0.47, the most of 16 tried that pile up no residue. Over the last 20 of 200 more cycles the mean growth is 1.7 with that haste, and 0.083 without."}}, "r²SCAN+rVV10": {"outcomes": {"50 to 250 °C": "no growth of NiSi2", "275 to 450 °C": "no growth of NiSi2, with solid C favoured", "475 °C": "self-limited growth, off the film's composition, with solid C favoured", "500 °C": "self-limited growth, with solid SiC favoured", "525 to 650 °C": "self-limited growth, with solid C favoured"}, "°C": [100, 150, 200, 250, 300, 350, 400], "Ni in a cycle": [0, 0, 0, 0, 0.0053, 0, 0.012], "Si in a cycle": [0, 0, 0, 0, 0, 0, 0.0057], "Ni from the precursor alone, with no sink for its carbon": [0.013, 0, 0, 0, 0, 0, 0], "Ni from the precursor alone, if its residues can form solids, and its carbon graphite, with no barrier": [0.013, 0, 0, 0, 0, 0, 0], "still_changing_in_the_last_cycle": "100 and 475 to 525 °C", "earlier_cycles_that_did_grow_where_the_last_doesn't,_if_ten_or_more": {"375 °C": 14, "400 °C": 12}, "C left in broken ligands by its first dose": [9.7, 14, 30, 32, 30, 28, 26], "at_400_°C_where_the_cycles_give_no_growth": {"left_on_each_nm2": {"Cl*": 7.8, "cyclo[CCHCHCHCH]*": 3.3, "Ni*": 1.8, "Ni(cyclo[CCHCHCHCH])*": 0.32}, "most_limiting_step": "Cl* + H* → HCl*, in the dose and purge of SiH2Cl2. Its barrier on the bare face is 1.89 eV. Made ten times faster both ways, it raises the growth a few cycles later from 0.012 to 0.054, the most of 18 tried that pile up no residue. Over the last 20 of 200 more cycles the mean growth is 0.19 with that haste, and 0.011 without."}}, "optB88-vdW": {"outcomes": {"50 to 125 °C": "no growth of NiSi2", "150 to 400 °C": "no growth of NiSi2, with solid C favoured", "425 °C": "self-limited growth, off the film's composition, with solid C favoured", "450 °C": "self-limited growth, with solid SiC favoured; a dose converts or removes nearly all of the main solid within reach, so the amounts may depend on that assumed depth", "475 to 575 °C": "self-limited growth, with solid C favoured", "600 to 625 °C": "self-limited growth, with solid C favoured; a dose converts or removes nearly all of the main solid within reach, so the amounts may depend on that assumed depth", "650 °C": "self-limited growth; a dose converts or removes nearly all of the main solid within reach, so the amounts may depend on that assumed depth"}, "°C": [100, 150, 200, 250, 300, 350, 400], "Ni in a cycle": [0, 0.01, 0, 0, 0, 0.016, 0.14], "Si in a cycle": [0, 0, 0, 0, 0, 0.0069, 0.067], "Ni from the precursor alone, with no sink for its carbon": [0.006, 0.017, 0.0057, 0, 0, 0.0055, 0.0097], "Ni from the precursor alone, if its residues can form solids, and its carbon graphite, with no barrier": [0.006, 0.017, 0.0057, 0, 0, 0.0055, 0.0097], "still_changing_in_the_last_cycle": "75 and 425 °C", "earlier_cycles_that_did_grow_where_the_last_doesn't,_if_ten_or_more": {"200 °C": 10, "250 °C": 10, "400 °C": 13}, "C left in broken ligands by its first dose": [9.7, 8.8, 4.6, 24, 34, 31, 28], "at_400_°C_where_the_cycles_give_no_growth": {"left_on_each_nm2": {"Cl*": 7.8, "Ni*": 3.1, "Ni(cyclo[CCHCHCHCH])*": 1.9, "cyclo[CCHCHCHCH]*": 0.89}, "most_limiting_step": "Cl* + H* → HCl*, in the dose and purge of SiH2Cl2. Its barrier on the bare face is 1.69 eV. Made ten times faster both ways, it raises the growth a few cycles later from 0.14 to 2.5, the most of 15 tried that pile up no residue. Over the last 20 of 200 more cycles the mean growth is 6.3 with that haste, and 0.15 without."}}, "RPBE": {"outcomes": {"50 to 125 °C": "no growth of NiSi2", "150 to 550 °C": "no growth of NiSi2, with solid C favoured", "575 to 650 °C": "self-limited growth, off the film's composition, with solid C favoured"}, "°C": [100, 150, 200, 250, 300, 350, 400], "Ni in a cycle": [0, 0, 0.0065, 0, 0, 0, 0], "Si in a cycle": [0, 0, 0, 0, 0, 0, 0], "Ni from the precursor alone, with no sink for its carbon": [-0.012, -0.014, -0.011, 0.0073, 0, 0, 0], "Ni from the precursor alone, if its residues can form solids, and its carbon graphite, with no barrier": [-0.012, -0.014, -0.011, 0.0073, 0, 0, 0], "still_changing_in_the_last_cycle": "150, 450 and 500 to 550 °C", "C left in broken ligands by its first dose": [2.8, 2.3, 0.52, 2.4, 5.5, 7.0, 7.5], "at_400_°C_where_the_cycles_give_no_growth": {"left_on_each_nm2": {"cyclo[CCHCHCHCH]*": 2.2, "Si*": 1.1, "Ni(cyclo[CCHCHCHCH])*": 0.95, "CHCHCH*": 0.26}, "most_limiting_step": "None was confirmed. Making CH2CHCH2* → CH2CHCH* + H* ten times faster both ways raises the growth a few cycles later from 0.0025 to 0.004, the most of 15 tried that pile up no residue, but that gain fades. Over the last 20 of 200 more cycles the mean growth is 0.0013 with that haste, and 0.0011 without. No other step was followed so long."}}, "rev-vdW-DF2, if every adsorbate crowds every other": {"50 to 150 °C": "no growth of NiSi2", "175 to 525 °C": "no growth of NiSi2, with solid C favoured", "550 °C": "no growth of NiSi2, with solid C favoured; the precursor by itself deposits more if its residues can form Ni3C (which is unstable to its elements at 300 °C, and so stands for an impure film)", "575 °C": "unlimited growth, off the film's composition, with solid C favoured", "600 °C": "self-limited growth, off the film's composition, with solid C favoured", "625 °C": "self-limited growth, with solid C favoured; a dose converts or removes nearly all of the main solid within reach, so the amounts may depend on that assumed depth", "650 °C": "self-limited growth; a dose converts or removes nearly all of the main solid within reach, so the amounts may depend on that assumed depth"}, "rev-vdW-DF2, if a metal atom can join or leave the film with one halogen, as at a kink": {"50 to 150 °C": "no growth of NiSi2", "175 to 375 °C": "no growth of NiSi2, with solid C favoured", "400 to 425 °C": "self-limited growth, off the film's composition, with solid C favoured", "450 °C": "self-limited growth, with solid SiC favoured", "475 to 600 °C": "self-limited growth, with solid C favoured", "625 °C": "self-limited growth, with solid C favoured; a dose converts or removes nearly all of the main solid within reach, so the amounts may depend on that assumed depth", "650 °C": "self-limited growth; a dose converts or removes nearly all of the main solid within reach, so the amounts may depend on that assumed depth"}}, "one_simulated_cycle": {"about": "Cycle 100 of rev-vdW-DF2's simulation at 400 °C, on each nm². Only the largest amounts are given.", "doses": [{"dose": "Ni(CH2CHCH2)Cp", "gases_given_off_less_taken_up": {"Ni(CH2CHCH2)Cp(g)": -0.25, "CH3CHCH2(g)": 0.13, "CH2CCH2(g)": 0.12, "CpH(g)": 0.11, "HCl(g)": 0.04}, "left_after_its_purge": {"Cl*": 7.7, "cyclo[CCHCHCHCH]*": 2.5, "Ni*": 1.4, "CHCHCH*": 0.69, "CHCHC*": 0.54, "Ni(cyclo[CCHCHCHCH])*": 0.53}, "change_in_solids": {"Ni2Si(s)": -0.043}}, {"dose": "SiH2Cl2", "gases_given_off_less_taken_up": {"SiH2Cl2(g)": -0.25, "HCl(g)": 0.21, "CpH(g)": 0.14, "SiCl2(g)": 0.12, "C2H2(g)": 0.0052}, "left_after_its_purge": {"Cl*": 7.8, "cyclo[CCHCHCHCH]*": 2.3, "Ni*": 1.1, "CHCHCH*": 0.69, "Ni(cyclo[CCHCHCHCH])*": 0.59, "CHCHC*": 0.54}, "change_in_solids": {"Ni2Si(s)": 0.16}}]}, "simulated_window_up_to_400_°C": {"rev-vdW-DF2": "none", "r²SCAN+rVV10": "none", "optB88-vdW": "none", "RPBE": "none", "agreement": "No functional has one.", "rev-vdW-DF2, if every adsorbate crowds every other": "none", "rev-vdW-DF2, if a metal atom can join or leave the film with one halogen, as at a kink": "none", "self-limited growth, without the window's other conditions": {"rev-vdW-DF2": "400 °C", "r²SCAN+rVV10": "none", "optB88-vdW": "none", "RPBE": "none"}}}